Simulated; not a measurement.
{"formula": "HfTi3Sn2C2", "space_group": "P3m1", "property": "Bader charges", "method": {"name": "r²SCAN, with Bader's analysis of the density", "program": "our DFT code", "known_error": "In our tests on over 100 crystals, our DFT code's and VASP's mean charges of an element differed by 0.01 e in the median, and by about 0.3 e at most, in perchlorates, where our DFT code's match a calculation with all the electrons."}, "notes": ["Sites are numbered by element in the order of the structure's list, and are given only where an element's atoms differ by 0.05 e or more.", "A Bader charge is not an oxidation state: in a salt it's usually smaller, and in an alloy it also counts how the atoms share the space.", "Our own script averages the atoms' charges, and gives any maximum of the density on a bond between two like atoms of a non-metal or metalloid to those atoms.", "Electrons between the atoms, as in an electride, count as an atom's unless the density has a maximum there.", "The values leave out spin–orbit coupling."], "values": {"mean_charges_e": {"Hf": 1.57, "Ti": 1.5, "Sn": -0.9, "C": -2.14}, "charges_of_unlike_sites_e": {"C1": -2.12, "C2": -2.17}, "mean_basin_volumes_Å3": {"Hf": 13.6, "Ti": 10.0, "Sn": 26.4, "C": 14.0}}, "structure": {"cell": {"a": 3.209, "c": 13.924}, "sites": [["Hf", "1a", 0, 0, 0], ["Ti", "1a", 0, 0, 0.3408], ["Ti", "1b", "1/3", "2/3", 0.4984], ["Ti", "1b", "1/3", "2/3", 0.8304], ["Sn", "1a", 0, 0, 0.6646], ["Sn", "1b", "1/3", "2/3", 0.1757], ["C", "1c", "2/3", "1/3", 0.4197], ["C", "1c", "2/3", "1/3", 0.9088]], "relaxed_in": "r²SCAN", "starting_structure": "a calculated one from the Open Quantum Materials Database"}, "ground_state": {"method": "r²SCAN", "program": "our DFT code", "energy_above_hull_meV_per_atom": 16, "magnetic_order": "none"}, "run_times": {"this_property": ["Our DFT code, r²SCAN single point with Bader charges (8 atoms, 900 k-points): 38 s on 4 vCPUs (AMD EPYC)."]}}